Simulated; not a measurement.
{"formula": "Y2RhIr", "space_group": "P4/mmm", "property": "Bader charges", "method": {"name": "r²SCAN, with Bader's analysis of the density", "program": "our DFT code", "known_error": "In our tests on over 100 crystals, our DFT code's and VASP's mean charges of an element differed by 0.01 e in the median, and by about 0.3 e at most, in perchlorates, where our DFT code's match a calculation with all the electrons."}, "notes": ["A Bader charge is not an oxidation state: in a salt it's usually smaller, and in an alloy it also counts how the atoms share the space.", "Our own script averages the atoms' charges, and gives any maximum of the density on a bond between two like atoms of a non-metal or metalloid to those atoms.", "Electrons between the atoms, as in an electride, count as an atom's unless the density has a maximum there.", "The values leave out spin–orbit coupling."], "caution": "The crystal's structure or ground state is in some doubt; see the notes after the results.", "values": {"mean_charges_e": {"Y": 1.66, "Rh": -1.52, "Ir": -1.79}, "mean_basin_volumes_Å3": {"Y": 14.1, "Rh": 24.9, "Ir": 26.7}}, "structure": {"cell": {"a": 3.419, "c": 6.825}, "sites": [["Y", "2g", 0, 0, 0.2512], ["Rh", "1c", 0.5, 0.5, 0], ["Ir", "1d", 0.5, 0.5, 0.5]], "relaxed_in": "r²SCAN", "starting_structure": "a calculated one from the Open Quantum Materials Database"}, "ground_state": {"method": "r²SCAN", "program": "our DFT code", "energy_above_hull_meV_per_atom": 16, "magnetic_order": "ferromagnetic"}, "notes_on_the_results": {"notes": ["The remaining notes are on the crystal's structure and ground state.", "The crystal lies 16 meV per atom above another structure of this formula, one from the Materials Project in space group Fm-3m.", "DFT often gives a metal weak moments that the real one lacks, so this one's may not be real."]}, "run_times": {"this_property": ["Our DFT code, r²SCAN single point with Bader charges (4 atoms, 2,744 k-points, spin-polarised): 1.7 min on 4 vCPUs (Intel Xeon)."]}}